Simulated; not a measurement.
{"formula": "Ba7Ca2Mn3V2O20", "space_group": "R-3m", "property": "refractive index and optical absorption", "method": {"name": "r²SCAN+U by independent particles, moved to HSE06's gap, without excitons, local fields, phonons or spin–orbit coupling", "program": "dft", "known_error": "We have no test on magnets, and in our tests on 54 other crystals with direct gaps over 1.2 eV, it missed the refractive index measured below the gap by 3% on average."}, "notes": ["In a magnet one shift for all transitions is crude, and those within an ion's own shell, which colour many such crystals, are missing.", "The onsets share the error of HSE06's gap. In our tests on 44 magnetic insulators of 3d metals, HSE06 missed the measured gap, mostly an edge of absorption, by 0.7 eV on average, and was usually too wide.", "The remaining notes are on the crystal's structure and ground state.", "In our tests on oxides, the gap in r²SCAN with a U missed measured ones by 0.5 eV on average, and was about as often too wide as too narrow.", "r²SCAN+U can choose the wrong magnetic order, or give one to a crystal that really has none."], "caution": "Some of these results are doubtful; see the notes after them.", "structure": {"cell": {"a": 5.839, "c": 51.516}, "sites": [["Ba", "3a", 0, 0, 0], ["Ba", "6c", 0, 0, 0.1456], ["Ba", "6c", 0, 0, 0.2264], ["Ba", "6c", 0, 0, 0.3885], ["Ca", "6c", 0, 0, 0.0746], ["Mn", "3b", 0, 0, 0.5], ["Mn", "6c", 0, 0, 0.451], ["V", "6c", 0, 0, 0.3029], ["O", "6c", 0, 0, 0.3355], ["O", "18h", 0.1462, 0.8538, 0.4768], ["O", "18h", 0.1527, 0.8473, 0.5689], ["O", "18h", 0.1594, 0.8406, 0.7088]], "relaxed_in": "r²SCAN+U (U = 1.7 eV on Mn and 1 eV on V)", "starting_structure": "a calculated one from the Materials Project"}, "values": {"refractive_index_at_long_wavelengths": 2.04, "electronic_permittivity": 4.14, "refractive_index_at_589_nm": 2.09, "refractive_index_at_589_nm_by_polarisation": {"across c": 2.06, "along c": 2.16}, "birefringence_at_long_wavelengths": 0.086, "birefringence_at_589_nm": 0.099, "abbe_number": 25, "onset_of_direct_absorption_at_1_per_μm_eV": 3.91, "onset_above_band_gap_eV": 0.33, "onset_of_direct_absorption_at_10_per_μm_eV": 4.5, "direct_absorption_at_589_nm_per_μm": 0, "efficiency_of_an_ideal_solar_cell_0.5_μm_thick_by_direct_absorption_percent": 0.1}, "ground_state": {"method": "r²SCAN+U", "program": "dft", "energy_above_hull_meV_per_atom": 0, "magnetic_order": "antiferromagnetic"}, "notes_on_the_results": {"notes": ["Every transition is moved up by 1.15 eV, which makes the least direct gap 3.59 eV, as in HSE06. That is also its band gap.", "The transition across r²SCAN+U's least direct gap is forbidden or nearly so: its Kane energy 2|p|²/m is under 0.01 eV. The first transition at that point whose mean Kane energy is 1 eV or more lies 1.18 eV higher.", "Direct absorption that is under 1 per μm, but can still matter in a thick piece, begins at the least direct gap of 3.59 eV.", "Some polarisation reaches 1 per μm at 3.86 eV, and at 3.96 eV all of them do, a spread of 0.10 eV. By axis, it is first reached at 3.95 eV across c and 3.86 eV along c.", "Up to 11 eV, the mean ε₂, smoothed, has 5 peaks, of which the lowest in energy and the most prominent are 2.4 at 4.8 eV, 4.6 at 6.1 eV, 4.7 at 6.6 eV and 5.2 at 8.8 eV.", "The order of its spins splits polarisations that the given structure makes alike, so the spread of the onsets is unsure, and the birefringence may owe something to that order."]}, "run_times": {"this_property": ["HSE06 single point with band energies (68 atoms, 6 k-points, bands at 2 k-points, spin-polarised): 82 s on 32 vCPUs (AMD EPYC).", "r²SCAN+U single point with independent-particle optics (68 atoms, 50 k-points, 351 empty bands, spin-polarised): 1.8 h on 32 vCPUs (AMD EPYC).", "r²SCAN+U single point with independent-particle optics (68 atoms, 50 k-points, 1 k-point for the optics, 237 empty bands, spin-polarised): 10 min on 16 vCPUs (AMD EPYC).", "Together these used 62 vCPU-hours."]}}